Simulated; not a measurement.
{"formula": "AuVS2", "space_group": "P6_3/mmc", "property": "magnetocrystalline anisotropy and orbital moments", "method": {"name": "r²SCAN with spin–orbit coupling, by second variation with a local stand-in for r²SCAN's exchange–correlation kernel in the spins' response", "program": "dft", "known_error": "Our tests hardly cover such a crystal, and so don't give its error."}, "notes": ["Orbital moments are means over a site's atoms, within atomic spheres, in second variation, and positive where parallel to the atom's spin.", "The finest k-mesh has 560 points, with 153 empty bands and a smearing of 0.05 eV.", "The anisotropy is for 0 K, and includes the dipolar energy. We haven't tested the orbital moments against measurements.", "The remaining notes are on the crystal's structure and ground state.", "r²SCAN can choose the wrong magnetic order, or give one to a crystal that really has none."], "caution": "Some of these results are doubtful; see the notes after them.", "structure": {"cell": {"a": 3.252, "c": 14.995}, "sites": [["Au", "2a", 0, 0, 0], ["V", "2c", "1/3", "2/3", 0.25], ["S", "4e", 0, 0, 0.1552]], "relaxed_in": "r²SCAN", "starting_structure": "a calculated one from the Alexandria database"}, "values": {"anisotropy_constant_MJ_per_m3": 0.038, "anisotropy_energy_meV_per_magnetic_atom": 0.016, "easy_axis": "c", "hard_axis": "[120]", "direction_is_clear_of_the_known_error": false, "orbital_moments_μB": {"spins along c": {"V": -0.003}, "spins along a": {"V": -0.011}}}, "ground_state": {"method": "r²SCAN", "program": "dft", "energy_above_hull_meV_per_atom": 0, "magnetic_order": "antiferromagnetic"}, "notes_on_the_results": {"notes": ["In the calculated order, spins are opposed in 2/3 of the V–V pairs at 3.25 Å. The real crystal's pattern can be another.", "These values may be far off, even in sign, since it is an insulator whose V has 0 of one spin's d orbitals, and none of the other's, over 80% full.", "Spin–orbit coupling is added to the collinear state by second variation. In r²SCAN the spin moments within atomic spheres are V ±0.79, S ±0.03 μB. Without spin–orbit coupling, and on a rough k-mesh, the gap is about 0.3 eV.", "The easiest direction comes out as c. Spins along a cost 0.0164 meV per magnetic atom more, and along [120], the hardest, 0.0233. The barrier between the first two is K = 0.0382 MJ/m³, to within about 0.0010 from the k-points and their smearing. K is less than semilocal functionals usually miss by in an insulator, so which direction is easier isn't settled. The order has less symmetry than the crystal, and this is for the domain whose spins are reversed by the shortest step along [110] and kept by that along a.", "In meV per magnetic atom, the energy along a less that along c is made of +0.0175 from spin–orbit coupling in second variation and −0.0011 from the dipolar fields of every atom's moment, an anion's too (without a sample's shape). Half the change in each element's spin–orbit energy is Au +0.0196, V −0.0098, S +0.0066. That splits what two elements cause together equally between them, and would add up to the first part if second order were exact.", "The DFT code's own check of how the spins respond is poor here, so second variation may be far off a self-consistent result.", "The remaining notes are on the crystal's structure and ground state.", "In its magnetic order, a distortion strains the crystal by up to 0.4% and shifts atoms by up to 0.02 Å, which is averaged out in the structure that is given.", "Calculated moments can open a gap as narrow as this crystal's in one that is really a metal, as r²SCAN's do in TaSe₂, though a real gap may also be wider.", "A further run with spin–orbit coupling ended with markedly other moments than the ground state's, which may or may not be the coupling's doing."]}, "run_times": {"this_property": ["r²SCAN single point with force-theorem magnetic anisotropy, 2 runs (16 atoms, 70 k-points, spin-polarised): 63 s and 2.2 min (560-point k-mesh for the non-self-consistent bands) on 16 vCPUs (AMD EPYC).", "pymatgen, Ewald sums of magnetic dipoles: 2 s on 4 vCPUs (AMD EPYC).", "Together these used 53 vCPU-minutes."]}}